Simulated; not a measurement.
{"formula": "Zr5Fe4Rh", "space_group": "P4/mmm", "property": "Bader charges", "method": {"name": "r²SCAN, with Bader's analysis of the density", "program": "our DFT code", "known_error": "In our tests on over 100 crystals, our DFT code's and VASP's mean charges of an element differed by 0.01 e in the median, and by about 0.3 e at most, in perchlorates, where our DFT code's match a calculation with all the electrons."}, "notes": ["Sites are numbered by element in the order of the structure's list, and are given only where an element's atoms differ by 0.05 e or more.", "A Bader charge is not an oxidation state: in a salt it's usually smaller, and in an alloy it also counts how the atoms share the space.", "Our own script averages the atoms' charges, and gives any maximum of the density on a bond between two like atoms of a non-metal or metalloid to those atoms.", "Electrons between the atoms, as in an electride, count as an atom's unless the density has a maximum there.", "The remaining notes are on the crystal's structure and ground state.", "r²SCAN puts the magnetic metals Cr, Fe and Co too low in energy beside many of their compounds, so one that has been made can seem unstable, most of all where that element is among its competing phases.", "r²SCAN can give a metal moments that are too large, or that the real one lacks, and can choose the wrong order."], "caution": "The crystal's structure or ground state is in some doubt; see the notes after the results.", "structure": {"cell": {"a": 3.225, "c": 16.204}, "sites": [["Zr", "1a", 0, 0, 0], ["Zr", "2g", 0, 0, 0.2002], ["Zr", "2g", 0, 0, 0.3953], ["Fe", "2h", 0.5, 0.5, 0.0999], ["Fe", "2h", 0.5, 0.5, 0.3018], ["Rh", "1d", 0.5, 0.5, 0.5]], "relaxed_in": "r²SCAN", "starting_structure": "a calculated one from the Alexandria database"}, "values": {"mean_charges_e": {"Zr": 1.28, "Fe": -1.22, "Rh": -1.54}, "charges_of_unlike_sites_e": {"Zr1": 1.21, "Zr2": 1.23, "Zr3": 1.38}, "mean_basin_volumes_Å3": {"Zr": 14.6, "Fe": 18.5, "Rh": 21.7}}, "ground_state": {"method": "r²SCAN", "program": "our DFT code", "energy_above_hull_meV_per_atom": 92, "magnetic_order": "ferrimagnetic", "kind_of_order_is_decided_in_this_method": false}, "notes_on_the_results": {"notes": ["The remaining notes are on the crystal's structure and ground state.", "The magnetic order is undecided, since the lowest states are too close to rank with confidence."]}, "run_times": {"this_property": ["Our DFT code, r²SCAN single point with Bader charges (10 atoms, 484 k-points, spin-polarised): 84 s on 4 vCPUs (AMD EPYC)."]}}